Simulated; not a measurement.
{"material": "amorphous W₅₅P₂₄Si₂₁", "family": "amorphous metals", "design": {"base": "W", "second": "Si", "second_percent": 21, "third": "P", "third_percent": 24, "fourth": null, "fourth_percent": 0}, "nominal_atomic_percent": {"P": 24.0, "Si": 21.0, "W": 55.0}, "method": "One cell of this glass, which learned potentials quenched from the melt and DFT then relaxed. One cell's values scatter about the glass's. So fast a quench leaves more disorder than a real glass has, and the composition may really crystallise or unmix. VASP then calculated the cells in r²SCAN at one k-point, without spin. A cell counts as relaxed if no force is over 0.15 eV/Å. For the moduli, our DFT code relaxed the atoms of this cell further, to a tolerance of 0.01 eV/Å, in r²SCAN at one k-point, at VASP's volume and with spin treated as in VASP. No atom moved by more than 0.02 Å. Our DFT code then relaxed the atoms again under each of six strains, at ±1%. A cell gives no moduli if an atom then moves by over 0.15 Å. One k-point is coarse for a metal, so a finer mesh could move the moduli either way. The moduli are Voigt's averages, an upper bound. Neighbours are counted within the mean of their solid-angle shells (but within 0.4 Å of the sum of their covalent radii for a pair of B or P with B, Si, P or Ge), and their means are over the atoms. The mean bond length averages each kind of bond's median. The formation energy is from the elements' crystals and molecules, whose runs had their own cutoff and k-meshes, with no correction.", "check_against_measurements": {"summary": "Against measurements on amorphous metals, this method's mean error, and its root-mean-square error in a change, were: density 3% high and 9% (31 cases); Young's modulus 9% low and 17% (58 cases, and 2 with no value). Over amorphous materials of all sorts, they were 1% high and 2% for 50 bond lengths, and 1% high and 13% for 53 coordination numbers. No formation energy or thermal conductivity was compared. Magnetisations were compared almost only for alloys rich in Fe, Co and Ni. The spins start parallel, so a dilute alloy can keep a moment here and really be no ferromagnet, as Co₄₅Y₅₅ did, with 0.12 T. Moduli for which DFT relaxed the atoms under strain, as here, weren't compared with measurements. In those that were, a learned potential proposed how the atoms shift, which relaxes them less fully, and so gives stiffer values. So this record's method is probably further below measured moduli, on average, than that comparison shows.", "properties": {"density": {"bar": "missed, with an error in a change of 9%, against a bar of 5.5% and 80% for predicting no change", "least_change_taken_as_resolved": "10%"}, "Young's modulus": {"bar": "unchecked", "least_change_taken_as_resolved": "22%"}}}, "atoms_in_the_cell": {"P": 24, "Si": 21, "W": 55}, "density_g_per_cm3": 12.777, "youngs_modulus_gpa": 187.44, "mean_coordination": 10.64, "mean_bond_length_angstrom": 2.726, "formation_energy_ev_per_atom": 0.019, "bulk_modulus_gpa": 215.1, "shear_modulus_gpa": 69.178, "failures": [], "structure_from_the_learned_potential": {"cubic_cell_side_angstrom": 11.411, "positions_angstrom": {"P": [[1.709, 9.571, 7.625], [0.109, 11.138, 1.846], [4.374, 6.011, 7.938], [3.286, 5.313, 5.063], [1.833, 11.353, 11.124], [1.09, 3.308, 1.405], [9.083, 1.975, 4.533], [6.58, 0.347, 0.863], [6.855, 7.827, 0.239], [2.434, 8.003, 0.825], [0.824, 6.342, 2.977], [3.88, 4.892, 2.668], [5.068, 9.752, 9.595], [3.684, 1.293, 1.674], [9.767, 4.767, 1.745], [8.504, 10.42, 3.658], [9.829, 1.293, 7.92], [6.248, 0.853, 3.889], [3.678, 4.169, 11.189], [6.69, 4.423, 2.161], [4.844, 9.459, 2.72], [0.295, 7.931, 10.055], [1.47, 4.748, 6.996], [9.883, 5.508, 10.09]], "Si": [[0.556, 3.399, 9.933], [7.491, 7.566, 4.131], [11.13, 8.659, 5.058], [10.86, 4.655, 4.778], [10.793, 10.726, 6.55], [6.728, 0.541, 8.581], [9.552, 8.751, 1.534], [4.835, 7.793, 4.261], [9.23, 2.612, 0.557], [9.339, 0.641, 10.318], [2.916, 2.391, 5.034], [7.171, 5.016, 6.131], [8.217, 7.962, 7.997], [4.149, 10.1, 6.058], [1.677, 10.265, 4.065], [1.071, 5.668, 10.351], [2.993, 7.807, 5.653], [7.165, 2.708, 10.127], [0.286, 2.198, 5.072], [3.024, 2.142, 7.317], [2.215, 1.682, 9.618]], "W": [[4.764, 2.216, 9.128], [4.375, 0.22, 11.025], [7.934, 4.772, 11.346], [9.11, 10.342, 8.447], [7.168, 9.536, 1.916], [10.748, 6.646, 0.685], [6.849, 2.847, 5.028], [4.681, 3.918, 6.494], [3.492, 6.655, 10.358], [5.619, 4.745, 9.618], [0.983, 6.461, 5.463], [7.489, 2.203, 2.334], [7.031, 2.913, 7.696], [8.93, 7.828, 10.415], [7.983, 6.635, 1.896], [10.894, 8.338, 7.69], [4.714, 8.822, 0.34], [8.565, 4.594, 3.916], [2.823, 4.137, 8.874], [0.5, 8.775, 2.444], [4.666, 2.709, 3.407], [9.072, 0.119, 1.466], [2.394, 9.288, 10.159], [5.346, 5.883, 0.735], [6.294, 7.364, 6.389], [8.145, 0.505, 6.303], [2.183, 5.586, 1.146], [9.299, 6.475, 6.152], [0.097, 1.516, 0.133], [5.72, 5.52, 4.03], [3.9, 0.093, 3.944], [9.364, 3.447, 6.52], [5.488, 2.758, 0.504], [10.668, 11.328, 4.128], [3.925, 8.405, 7.891], [0.54, 11.322, 8.772], [10.776, 5.325, 7.892], [3.699, 11.271, 8.306], [6.31, 10.032, 4.668], [8.747, 9.181, 5.754], [9.549, 3.1, 9.469], [6.081, 7.401, 9.411], [1.715, 6.964, 8.291], [0.47, 2.595, 7.572], [2.755, 10.276, 1.737], [6.417, 9.776, 7.474], [7.994, 5.413, 8.502], [1.831, 0.311, 6.025], [1.62, 1.39, 2.895], [10.466, 2.667, 2.72], [10.006, 6.968, 3.586], [10.73, 9.953, 10.839], [1.703, 4.079, 3.621], [7.359, 10.312, 10.47], [5.291, 1.015, 6.348]]}}, "structure_relaxed_by_dft": {"cubic_cell_side_angstrom": 11.415, "positions_angstrom": {"P": [[1.683, 9.518, 7.689], [0.168, 11.26, 1.916], [4.345, 6.007, 7.917], [3.209, 5.258, 5.1], [1.838, 11.366, 11.098], [1.053, 3.357, 1.377], [9.165, 2.04, 4.582], [6.587, 0.336, 0.875], [6.804, 7.816, 0.237], [2.34, 8.035, 0.809], [1.061, 6.681, 3.078], [3.9, 4.89, 2.691], [5.034, 9.758, 9.55], [3.647, 1.321, 1.636], [9.842, 4.903, 1.812], [8.468, 10.494, 3.733], [9.85, 1.292, 7.959], [6.214, 0.859, 3.861], [3.664, 4.206, 11.179], [6.672, 4.433, 2.176], [4.793, 9.39, 2.726], [0.342, 7.927, 10.042], [1.477, 4.71, 7.026], [9.885, 5.521, 10.145]], "Si": [[0.61, 3.359, 9.988], [7.509, 7.528, 4.126], [11.155, 8.652, 5.043], [10.845, 4.656, 4.749], [10.85, 10.634, 6.57], [6.8, 0.521, 8.566], [9.433, 8.774, 1.48], [4.742, 7.743, 4.279], [9.22, 2.564, 0.585], [9.344, 0.626, 10.35], [2.895, 2.479, 5.055], [7.205, 5.008, 6.137], [8.201, 7.943, 8.006], [4.174, 10.136, 6.038], [1.814, 9.951, 4.143], [1.015, 5.64, 10.373], [2.783, 8.085, 5.463], [7.169, 2.611, 10.155], [0.291, 2.278, 5.102], [3.084, 2.113, 7.288], [2.28, 1.656, 9.612]], "W": [[4.812, 2.18, 9.086], [4.358, 0.268, 10.961], [7.917, 4.671, 11.387], [9.124, 10.355, 8.42], [7.12, 9.547, 1.948], [10.817, 6.751, 0.683], [6.89, 2.812, 5.037], [4.694, 3.933, 6.486], [3.481, 6.664, 10.401], [5.637, 4.74, 9.581], [0.966, 6.406, 5.506], [7.47, 2.223, 2.356], [7.104, 2.903, 7.715], [8.865, 7.789, 10.427], [7.979, 6.642, 1.861], [10.883, 8.308, 7.712], [4.693, 8.838, 0.342], [8.561, 4.64, 3.919], [2.849, 4.094, 8.883], [0.392, 8.909, 2.28], [4.612, 2.674, 3.39], [9.117, 0.057, 1.484], [2.419, 9.295, 10.143], [5.351, 5.893, 0.746], [6.283, 7.367, 6.366], [8.245, 0.462, 6.247], [2.175, 5.6, 1.171], [9.358, 6.454, 6.205], [0.088, 1.536, 0.171], [5.72, 5.512, 4.092], [3.85, 0.093, 3.94], [9.425, 3.409, 6.567], [5.487, 2.752, 0.471], [10.727, 11.265, 4.201], [3.899, 8.392, 7.809], [0.558, 11.314, 8.783], [10.813, 5.292, 7.968], [3.638, 11.235, 8.201], [6.267, 10.001, 4.612], [8.751, 9.138, 5.741], [9.554, 3.092, 9.526], [6.009, 7.443, 9.399], [1.72, 6.919, 8.307], [0.502, 2.578, 7.632], [2.775, 10.314, 1.699], [6.452, 9.782, 7.439], [8.006, 5.423, 8.535], [1.738, 0.383, 5.937], [1.629, 1.476, 2.912], [10.462, 2.689, 2.712], [10.053, 7.018, 3.551], [10.67, 9.85, 10.865], [1.663, 4.086, 3.598], [7.365, 10.323, 10.466], [5.451, 1.006, 6.353]]}}, "run_times": ["tight r²SCAN relaxation in our DFT code, 5 runs (100 atoms): 18 to 51 s each on 16 vCPUs (AMD EPYC, Intel Xeon).", "r²SCAN relaxations in our DFT code at a strain of each sign, 17 runs (100 atoms): 35 to 123 s each on 16 vCPUs (AMD EPYC)."]}